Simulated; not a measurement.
{"formula": "CeC9H2O8N·4H2O", "space_group": "P-1", "property": "a calculation that gave no result", "of": {"calculation": "a calculation of field gradients", "settings": {"element": "N", "spin_orbit": false}}, "method": {"name": "a calculation of field gradients, for the crystal as relaxed in r²SCAN+rVV10", "program": "dft"}, "notes": ["The remaining notes are on the crystal's structure and ground state.", "r²SCAN leaves the 4f electron of trivalent Ce at the Fermi level, which can make an insulator a metal. A partly filled 4f shell has several states in r²SCAN, and a calculation can end in one that is up to 0.1 eV per atom above the lowest.", "Beside the open 4f shell of trivalent Ce, Eu or Yb, the gap in r²SCAN+rVV10 usually opens at the 4f levels, and was 4 to 8 times too narrow in our tests on five oxides.", "r²SCAN+rVV10 can choose the wrong magnetic order, or give one to a crystal that really has none."], "caution": "The crystal's structure or ground state is in some doubt; see the notes after the results.", "structure": {"cell": {"a": 8.209, "b": 8.991, "c": 9.442, "alpha": 97.27, "beta": 115.79, "gamma": 93.74}, "sites": [["N", "2i", 0.2249, 0.0817, 0.4724], ["H", "2i", 0.0826, 0.7347, 0.0549], ["H", "2i", 0.0972, 0.3195, 0.9414], ["H", "2i", 0.1166, 0.509, 0.6775], ["H", "2i", 0.2298, 0.6004, 0.8518], ["H", "2i", 0.3219, 0.7618, 0.7186], ["H", "2i", 0.3192, 0.0705, 0.0754], ["H", "2i", 0.3928, 0.7161, 0.0996], ["H", "2i", 0.4026, 0.4772, 0.1499], ["H", "2i", 0.4849, 0.498, 0.3306], ["H", "2i", 0.458, 0.3425, 0.9427], ["Ce", "2i", 0.1705, 0.3043, 0.3058], ["C", "2i", 0.1723, 0.2537, 0.6598], ["C", "2i", 0.2162, 0.101, 0.6109], ["C", "2i", 0.2242, 0.9943, 0.8524], ["C", "2i", 0.2507, 0.9873, 0.7045], ["C", "2i", 0.271, 0.9535, 0.421], ["C", "2i", 0.2868, 0.9492, 0.2686], ["C", "2i", 0.2964, 0.8528, 0.6503], ["C", "2i", 0.308, 0.8342, 0.5066], ["C", "2i", 0.3519, 0.684, 0.4511], ["O", "2i", 0.0426, 0.3125, 0.0143], ["O", "2i", 0.0925, 0.9161, 0.8474], ["O", "2i", 0.1238, 0.6011, 0.7494], ["O", "2i", 0.1763, 0.2816, 0.7937], ["O", "2i", 0.1407, 0.3442, 0.5609], ["O", "2i", 0.2213, 0.5794, 0.3913], ["O", "2i", 0.2858, 0.075, 0.2198], ["O", "2i", 0.3026, 0.8262, 0.2021], ["O", "2i", 0.35, 0.0768, 0.9812], ["O", "2i", 0.4188, 0.6293, 0.0426], ["O", "2i", 0.4214, 0.4192, 0.2357], ["O", "2i", 0.4866, 0.3302, 0.5242]], "relaxed_in": "r²SCAN+rVV10", "starting_structure": "a measured one from the Crystallography Open Database"}, "ground_state": {"method": "r²SCAN+rVV10", "program": "dft", "energy_above_hull_meV_per_atom": 106, "magnetic_order": "antiferromagnetic", "kind_of_order_is_decided_in_this_method": false}, "notes_on_the_results": {"notes": ["The electrons settled in another state when they were calculated again.", "The remaining notes are on the crystal's structure and ground state.", "The crystal's relaxation moved far from the starting structure.", "The magnetic order is undecided, since the lowest states are too close to rank with confidence."]}, "run_times": {"this_calculation": ["r²SCAN+rVV10 single point with electric field gradients, with its SCF unconverged, 6 runs (66 atoms, 72 k-points, spin-polarised): 15 to 50 min each on 16 vCPUs, summing to 3.3 h.", "r²SCAN+rVV10 single point with electric field gradients, 3 runs (66 atoms, 72 k-points, spin-polarised): 19 to 20 min each on 32 vCPUs (AMD EPYC), summing to 58 min.", "Together these used 83 vCPU-hours."]}}